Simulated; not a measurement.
{"formula": "BaTi(BO3)2", "space_group": "R-3", "property": "Bader charges", "method": {"name": "r²SCAN, with Bader's analysis of the density", "program": "our DFT code", "known_error": "In our tests on over 100 crystals, our DFT code's and VASP's mean charges of an element differed by 0.01 e in the median, and by about 0.3 e at most, in perchlorates, where our DFT code's match a calculation with all the electrons."}, "notes": ["A Bader charge is not an oxidation state: in a salt it's usually smaller, and in an alloy it also counts how the atoms share the space.", "Our own script averages the atoms' charges, and gives any maximum of the density on a bond between two like atoms of a non-metal or metalloid to those atoms.", "The remaining notes are on the crystal's structure and ground state.", "The gap in r²SCAN is typically 20 to 30% too narrow, by our tests."], "values": {"mean_charges_e": {"Ba": 1.69, "Ti": 2.44, "B": 2.41, "O": -1.49}, "mean_basin_volumes_Å3": {"Ba": 23.7, "Ti": 6.7, "B": 1.6, "O": 14.5}}, "structure": {"cell": {"a": 5.038, "c": 16.428}, "sites": [["Ba", "3a", 0, 0, 0], ["Ti", "3b", 0, 0, 0.5], ["B", "6c", 0, 0, 0.2338], ["O", "18f", 0.0239, 0.4667, 0.9034]], "relaxed_in": "r²SCAN", "starting_structure": "a measured one from the Crystallography Open Database"}, "ground_state": {"method": "r²SCAN", "program": "our DFT code", "energy_above_hull_meV_per_atom": 0, "magnetic_order": "none"}, "run_times": {"this_property": ["Our DFT code, r²SCAN single point with Bader charges (10 atoms, 400 k-points): 8 s on 4 vCPUs (AMD EPYC)."]}}